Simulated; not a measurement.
{"reaction": "Zn(triaz)2 → Zn(triaz) + triaz", "what": "Loss of triaz from bis(1,3-diisopropyltriazenido)zinc as a radical, in the gas", "ligands": {"triaz": "1,3-diisopropyltriazenido"}, "about": "Each species is calculated as one uncharged molecule in vacuum, in its lowest form found, whatever its form in a real solid, liquid or vapour. Molecules are chosen to fill series, and some have never been made.", "series": ["Loss of triaz from M(triaz)2 as a radical, in the gas", "Loss of X from ZnX2 as a radical, in the gas"], "method": {"program": "The DFT code, in Gaussian basis sets, with all electrons and scalar relativity (X2C).", "structures": "Shapes, conformers and spins were searched with the learned potential OrbMol-v2. The lowest few of each spin were then relaxed in PBE0-D3(BJ), which also gave the harmonic vibrations. That used x2c-TZVPPall on C and H, and the energies' basis on other atoms.", "energies": "Single points on those structures, each with a search for lower electronic states, in x2c-TZVPPall (quadruple zeta from K on) with added diffuse functions, and with no counterpoise correction. Open shells are unrestricted, and so is a singlet where that lowers it. Each species has the spin that is lowest in ωB97M-V, which is the main method. ωB97M(2) is a double hybrid.", "thermal_terms": "An ideal gas at 1 bar, of rigid rotors with PBE0-D3(BJ)'s unscaled harmonic vibrations. The entropy of modes under about 100 cm⁻¹ is damped by Grimme's formula. Only one conformer counts, so entropies and free energies of floppy molecules are rough. All the methods share these terms, and the spin–orbit shift.", "charges_and_bond_orders": "Intrinsic charges and spin populations come from the DFT code's own form of intrinsic atomic orbitals, and bond orders are Wiberg–Mayer indices in similar orbitals.", "spin_orbit_coupling": "Only degenerate radicals' first-order lowering is counted, from their PBE0 orbitals, or for a free atom from the DFT code's built-in PBE atom."}, "check_against_measurements": "This reaction counts as unchecked, as the check had too few cases like it. On 36 measured main-group bond enthalpies (nearly all to H, halogens or alkyls, and none of them to Ga or In), ωB97M-V is off by a mean of 10 kJ/mol (3.1%), and passes the marks that were set beforehand.", "check_of_the_search": "Of 139 random reactions that were searched again, with 2.5 times the effort and other random starts, 0 of 263 species and 2 of 32 saddles came out over 4 kJ/mol lower. The largest fall in a barrier was 41 kJ/mol (13%). The reaction enthalpies moved by a mean of 0.1 kJ/mol (0.04%). That leaves out 1 whose repeat hadn't ended.", "products_less_reactants": {"enthalpy_at_298_K_kJ_per_mol": {"ωB97M-V": 365.2, "PBE0-D3(BJ)": 342.5, "r²SCAN-D4": 330.1, "ωB97M(2)": 371.7}, "agreement": "The 4 values agree on its sign. They span 42 kJ/mol, or 11% of ωB97M-V's.", "its_parts_kJ_per_mol": {"ωB97M-V electronic energy": 374.0, "spin–orbit shift": 0.0, "PBE0-D3(BJ) zero-point energy": -8.6, "heating to 298 K": -0.3}, "PBE0-D3(BJ)_entropy_at_298_K_J_per_mol_K": 221, "ωB97M-V_Gibbs_energy_at_1_bar_kJ_per_mol": {"298 K": 299, "500 K": 251, "700 K": 203}, "D3(BJ)_dispersion's_part_of_PBE0's_value_kJ_per_mol": 21.5}, "the_broken_bond_in_PBE0-D3(BJ)": {"ligand": "triaz", "binds": "by 2 of its 2 possible donor atoms", "distances_Å": {"Zn–N": [2.03, 2.03]}, "sum_of_those_bonds'_orders": 0.53, "ligand's_intrinsic_charge_e": -0.65, "ligand's_Bader_charge_e": -0.59, "electronic_energy_to_part_the_unrelaxed_fragments_kJ_per_mol": 389, "their_relaxation_afterwards_kJ_per_mol": {"the rest": -3, "the ligand": -35}}, "ceilings_on_the_rate": {"method": "A rough ceiling, as no path was searched: the equilibrium constant, times the rate at which the two products would rejoin if every collision of hard spheres 5 Å across did so, and at most kT/h. A barrier to rejoining, a change of spin or the need to line up makes the real rate lower, perhaps by powers of ten. It's the forward rate alone, in the high-pressure limit, so a small molecule at a reactor's pressure can be far slower, and a surface far faster. The rates aren't checked against measurements, and an error of 10 kJ/mol changes one 8-fold at 300 °C. The methods share their entropies, whose error can be tenfold too, and isn't in the spread.", "200 °C": {"log10_of_the_rate_per_s": {"ωB97M-V": -18.8, "PBE0-D3(BJ)": -16.3, "r²SCAN-D4": -14.9, "ωB97M(2)": -19.5}, "spread_across_methods_in_powers_of_ten": 4.6, "in_ωB97M-V": {"set_by": "the products' parting", "ΔH_kJ_per_mol": 363, "log10_of_the_prefactor_of_exp(−ΔH/RT)_per_s": 21.3}}, "300 °C": {"log10_of_the_rate_per_s": {"ωB97M-V": -11.7, "PBE0-D3(BJ)": -9.6, "r²SCAN-D4": -8.5, "ωB97M(2)": -12.3}, "spread_across_methods_in_powers_of_ten": 3.8, "in_ωB97M-V": {"set_by": "the products' parting", "ΔH_kJ_per_mol": 362, "log10_of_the_prefactor_of_exp(−ΔH/RT)_per_s": 21.3}}, "400 °C": {"log10_of_the_rate_per_s": {"ωB97M-V": -6.7, "PBE0-D3(BJ)": -5.0, "r²SCAN-D4": -4.0, "ωB97M(2)": -7.2}, "spread_across_methods_in_powers_of_ten": 3.2, "in_ωB97M-V": {"set_by": "the products' parting", "ΔH_kJ_per_mol": 361, "log10_of_the_prefactor_of_exp(−ΔH/RT)_per_s": 21.3}}}, "species": [{"species": "Zn(triaz)2", "name": "bis(1,3-diisopropyltriazenido)zinc", "formula": "C12H28N6Zn", "spin": "singlet", "starts_relaxed": {"by the learned potential": 52, "by DFT, until clearly higher": 2}, "in_PBE0-D3(BJ)": {"bonds_to_the_centre": [{"ligand": "triaz", "count": 2, "binds": "by 2 of its 2 possible donor atoms", "distances_Å": {"Zn–N": [2.03, 2.03]}, "sum_of_those_bonds'_orders": 0.53, "ligand's_intrinsic_charge_e": -0.65}], "angles_degrees": {"N–Zn–N": [62, 137]}, "centre's_charge_e": {"intrinsic": 1.3, "Bader": 1.19}, "dipole_moment_D": 0.0, "highest_filled_level_eV": -6.06, "orbital_gap_eV": 5.62, "zero_point_energy_kJ_per_mol": 1071.4, "entropy_at_298_K_J_per_mol_K": 698, "strongest_harmonic_infrared_bands_[cm⁻¹,km/mol]": [[1406, 172], [1434, 1257], [3043, 149], [3122, 264], [3132, 200]], "atoms_Å": "Zn 0.000 0.000 0.000; C 0.506 1.252 3.681; C 0.372 2.199 2.498; C 1.713 2.803 2.114; N -0.183 1.490 1.366; N -1.329 1.869 0.931; N -1.683 1.134 -0.059; C -2.949 1.428 -0.691; C -2.717 1.864 -2.130; C -3.850 0.205 -0.620; H 1.160 0.415 3.423; H 0.937 1.765 4.544; H -0.466 0.849 3.967; H -0.328 3.001 2.754; H 2.406 2.017 1.801; H 2.160 3.331 2.959; H 1.600 3.504 1.286; H -3.408 2.250 -0.133; H -3.663 2.078 -2.631; H -2.208 1.073 -2.688; H -2.095 2.759 -2.168; H -3.379 -0.642 -1.126; H -4.809 0.398 -1.106; H -4.037 -0.080 0.416; C 0.549 -3.282 2.049; C 0.234 -3.293 0.561; C -1.202 -3.719 0.300; N 0.461 -1.976 0.007; N 1.327 -1.869 -0.933; N 1.402 -0.647 -1.317; C 2.340 -0.333 -2.372; C 3.399 0.625 -1.849; C 1.595 0.257 -3.559; H -0.086 -2.557 2.564; H 0.371 -4.264 2.492; H 1.590 -3.007 2.223; H 0.915 -3.982 0.050; H -1.897 -3.009 0.756; H -1.408 -3.753 -0.771; H -1.400 -4.706 0.723; H 2.817 -1.272 -2.673; H 2.932 1.547 -1.492; H 4.111 0.887 -2.634; H 3.948 0.180 -1.018; H 0.860 -0.451 -3.946; H 2.285 0.516 -4.364; H 1.066 1.166 -3.260"}}, {"species": "Zn(triaz)", "name": "(1,3-diisopropyltriazenido)zinc", "formula": "C6H14N3Zn", "spin": "doublet", "⟨S²⟩_in_ωB97M-V": 0.753, "starts_relaxed": {"by the learned potential": 40, "by DFT, until clearly higher": 3}, "in_PBE0-D3(BJ)": {"bonds_to_the_centre": [{"ligand": "triaz", "count": 1, "binds": "by 2 of its 2 possible donor atoms", "distances_Å": {"Zn–N": [2.094, 2.095]}, "sum_of_those_bonds'_orders": 0.54, "ligand's_intrinsic_charge_e": -0.68}], "angles_degrees": {"N–Zn–N": [61]}, "centre's_charge_e": {"intrinsic": 0.68, "Bader": 0.54}, "centre's_intrinsic_spin_population": 0.67, "dipole_moment_D": 0.62, "highest_filled_level_eV": -5.03, "orbital_gap_eV": 2.82, "zero_point_energy_kJ_per_mol": 533.7, "entropy_at_298_K_J_per_mol_K": 480, "strongest_harmonic_infrared_bands_[cm⁻¹,km/mol]": [[1349, 104], [1440, 610], [3045, 112], [3124, 115], [3133, 98]], "atoms_Å": "Zn 0.000 0.000 0.000; C 1.652 -2.780 -2.335; C 1.590 -2.912 -0.821; C 2.948 -2.659 -0.185; N 0.619 -1.980 -0.285; N -0.402 -2.471 0.305; N -1.195 -1.561 0.724; C -2.390 -1.988 1.423; C -3.622 -1.501 0.677; C -2.364 -1.471 2.853; H 2.384 -3.472 -2.755; H 1.944 -1.765 -2.616; H 0.679 -2.991 -2.783; H 1.250 -3.919 -0.560; H 3.696 -3.348 -0.582; H 3.281 -1.640 -0.394; H 2.900 -2.786 0.897; H -2.383 -3.083 1.435; H -3.620 -0.410 0.613; H -4.534 -1.807 1.193; H -3.646 -1.902 -0.337; H -3.262 -1.778 3.393; H -1.492 -1.850 3.387; H -2.321 -0.379 2.861"}}, {"species": "triaz", "name": "the neutral radical of the 1,3-diisopropyltriazenido ligand", "formula": "C6H14N3", "smiles": "CC(C)[N]N=NC(C)C", "spin": "doublet", "⟨S²⟩_in_ωB97M-V": 0.764}], "run_times": ["search over shapes, conformers and spins, with the learned potential OrbMol-v2, 3 runs (23 to 47 atoms): 96 to 776 s each on 4 vCPUs (AMD EPYC, Intel Xeon).", "PBE0-D3(BJ) relaxations and vibrations, in the DFT code (47 atoms): 805 s on 32 vCPUs (AMD EPYC).", "single points in four functionals, with PBE0's charges and bond orders, in the DFT code (47 atoms): 319 s on 32 vCPUs (AMD EPYC).", "PBE0-D3(BJ) relaxations and vibrations, in the DFT code, 2 runs (23 to 24 atoms): 204 to 693 s each on 8 vCPUs (AMD EPYC).", "single points in four functionals, with PBE0's charges and bond orders, in the DFT code, 2 runs (23 to 24 atoms): 75 to 187 s each on 8 vCPUs (AMD EPYC, Intel Xeon).", "PBE0-D3(BJ) single points of the two unrelaxed fragments, in the DFT code (24 atoms): 19 s on 16 vCPUs (AMD EPYC)."]}